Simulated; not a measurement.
{"formula": "HgBeS2", "space_group": "Pna2_1", "property": "refractive index and optical absorption", "method": {"name": "r²SCAN by independent particles, moved to HSE06's gap, without excitons, local fields, phonons or spin–orbit coupling", "program": "dft", "known_error": "In our tests on 54 crystals with direct gaps over 1.2 eV, it missed the refractive index measured below the gap by 3% on average, while Abbe numbers were about a quarter too high, and absorption near the edge was often only half the measured."}, "notes": ["If p, d or f levels of Hg form a band edge, spin–orbit coupling mixes them, which can shrink the spread between polarisations.", "The onsets share the error of HSE06's gap. In our tests on 150 semiconductors to which it gave 1 to 4 eV, HSE06 missed the measured gap by 0.3 eV on average, and was up to about 1 eV too narrow in ionic ones.", "The remaining notes are on the crystal's structure and ground state.", "The gap in r²SCAN is typically 20 to 30% too narrow, by our tests."], "structure": {"cell": {"a": 6.446, "b": 7.65, "c": 6.249}, "sites": [["Hg", "4a", 0.0867, 0.1249, 0], ["Be", "4a", 0.0701, 0.6254, 0.0065], ["S", "4a", 0.0507, 0.5936, 0.6683], ["S", "4a", 0.1122, 0.1553, 0.5956]], "relaxed_in": "r²SCAN", "starting_structure": "a calculated one from the Alexandria database"}, "values": {"refractive_index_at_long_wavelengths": 2.52, "electronic_permittivity": 6.34, "refractive_index_at_589_nm": 2.69, "refractive_index_at_589_nm_by_polarisation": {"along a": 2.6, "along b": 2.76, "along c": 2.72}, "birefringence_at_long_wavelengths": 0.114, "birefringence_at_589_nm": 0.155, "abbe_number": null, "onset_of_direct_absorption_at_1_per_μm_eV": 2.64, "onset_above_band_gap_eV": 0.06, "onset_of_direct_absorption_at_10_per_μm_eV": 3.54, "direct_absorption_at_589_nm_per_μm": 0, "efficiency_of_an_ideal_solar_cell_0.5_μm_thick_by_direct_absorption_percent": 9.6}, "ground_state": {"method": "r²SCAN", "program": "dft", "energy_above_hull_meV_per_atom": 44, "magnetic_order": "none"}, "notes_on_the_results": {"notes": ["Every transition is moved up by 0.60 eV, which makes the least direct gap 2.58 eV, as in HSE06. That is also its band gap.", "The transition across r²SCAN's least direct gap, at Γ, is allowed: its Kane energy 2|p|²/m is 1.68 eV, as a mean over polarisations (5.0 along a, 0.00 along b and 0.00 along c). Another strong transition lies only 0.04 eV higher, and isn't counted.", "Some polarisation reaches 1 per μm at 2.61 eV, and at 2.74 eV all of them do, a spread of 0.13 eV. By axis, it is first reached at 2.61 eV along a, 2.63 eV along b and 2.74 eV along c.", "Up to 10 eV, the mean ε₂, smoothed, has peaks of 9.5 at 4.4 eV and 9.2 at 7.7 eV.", "The mean index rises by 0.1970 from 656 to 486 nm, for an Abbe number of 8.6, which doesn't count, since the crystal absorbs at or near those wavelengths.", "Sunlight (AM1.5G) offers 5.3 mA/cm² above the band gap of 2.58 eV, of which a film 500 nm thick on a mirror, with no reflection at its front, absorbs 4.6. With only the radiative loss of a perfect absorber with that gap, a film's efficiency would be 9.6%."]}, "run_times": {"this_property": ["HSE06 single point with band energies (16 atoms, 36 k-points, bands at 3 k-points): 28 s on 16 vCPUs (AMD EPYC).", "r²SCAN single point with independent-particle optics, 2 runs (16 atoms, 72 k-points): 24 s (1 k-point for the optics, 26 empty bands) and 8.0 min (61 empty bands) on 4 vCPUs (AMD EPYC).", "Together these used 41 vCPU-minutes."]}}